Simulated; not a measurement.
{"formula": "GdHIBr", "space_group": "P6_3mc", "property": "band gap", "method": {"name": "HSE06, without phonons or spin–orbit coupling, but for the values that name the coupling", "program": "dft", "known_error": "In our tests on ten ionic halides to which it gave 4 to 6 eV, HSE06 was 1.1 to 2.6 eV narrower than the measured band gap."}, "notes": ["Whether the gap is direct is judged in the zone of the magnetic cell, which is 4 times as large as the crystal's primitive cell and folds its bands.", "That is with the moments along c, and is only an estimate, since a magnet's band edges may be other states in the two methods.", "The remaining notes are on the crystal's structure and ground state.", "r²SCAN+rVV10 can choose the wrong magnetic order, or give one to a crystal that really has none."], "caution": "The crystal's structure or ground state is in some doubt; see the notes after the results.", "structure": {"cell": {"a": 3.946, "c": 14.706}, "sites": [["Gd", "2a", 0, 0, 0], ["H", "2b", "1/3", "2/3", 0.0022], ["I", "2b", "1/3", "2/3", 0.6463], ["Br", "2b", "1/3", "2/3", 0.3719]], "relaxed_in": "r²SCAN+rVV10", "starting_structure": "a calculated one from the Open Quantum Materials Database"}, "values": {"band_gap_eV": 4.12, "gap_type": "indirect", "least_direct_gap_eV": 4.21, "band_gap_with_spin_orbit_eV": 3.74}, "ground_state": {"method": "r²SCAN+rVV10", "program": "dft", "energy_above_hull_meV_per_atom": 5, "band_gap_eV": 2.93, "band_gap_with_spin_orbit_eV": 2.55, "magnetic_order": "antiferromagnetic"}, "notes_on_the_results": {"notes": ["The gap with spin–orbit coupling is HSE06's, less the 0.38 eV that the coupling takes from the gap in r²SCAN+rVV10 on this structure.", "The remaining notes are on the crystal's structure and ground state.", "The ground state's band edges weren't searched for again with spin–orbit coupling, so its gap with that may be too wide."]}, "run_times": {"this_property": ["HSE06 single point with band energies (32 atoms, 8 k-points, bands at 5 k-points, spin-polarised): 3.0 min on 32 vCPUs (Intel Xeon)."]}}